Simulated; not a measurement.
{"formula": "AmB4O7", "space_group": "Pmn2_1", "property": "magnetic ground state among collinear orders", "method": {"name": "r²SCAN", "program": "dft", "known_error": "On compounds of Ce, Yb and the actinides in our tests, it told rightly whether a magnet has a net moment or is an antiferromagnet in 29 of 41, and gave moments to 30 of 43 that have no magnetic order."}, "notes": ["The moments are spins alone, and a site's is that within a sphere whose radius is about 0.4 of its atom's shortest bond.", "The values with spin–orbit coupling rest on a further run, with no atom moved and the spins started along c. All the others leave it out.", "Nearly all the compounds of Am from which the hull is built are copies of like elements' compounds, so a missing competing phase is likelier than usual.", "A partly filled 5f shell has several states in r²SCAN, and a calculation can end in one that is up to 0.1 eV per atom above the lowest, with another gap and another ranking of the magnetic orders. In our tests against measurement, r²SCAN bound trivalent americium too weakly, by about 0.8 eV for each Am atom, and tetravalent by 0.4. So it can make americium divalent where it really isn't.", "The moments on americium are the spins alone, without the orbital moment. In trivalent americium, the usual kind, the orbital moment cancels the spin, so americium may really have no moment.", "r²SCAN puts the filled 5f levels of americium too high and the empty ones too low, so the real gap may be much wider than r²SCAN's, as it was by 1.5 to 2 eV in our tests of three dioxides.", "With spin–orbit coupling a gap in r²SCAN is usually too narrow, so it needn't be nearer the real one than the gap without."], "caution": "Some of these results are doubtful; see the notes after them.", "structure": {"cell": {"a": 10.775, "b": 4.449, "c": 4.248}, "sites": [["Am", "2a", 0, 0.2102, 0], ["B", "4b", 0.1218, 0.6741, 0.4736], ["B", "4b", 0.2487, 0.8224, 0.9988], ["O", "2a", 0, 0.769, 0.5799], ["O", "4b", 0.136, 0.728, 0.139], ["O", "4b", 0.1429, 0.359, 0.5447], ["O", "4b", 0.2212, 0.8697, 0.6428]], "relaxed_in": "r²SCAN", "starting_structure": "a guess, made by putting other elements into another crystal's structure, with its cell estimated from like compounds, by learned potentials and a fit to DFT's volumes"}, "values": {"magnetic_order": "ferromagnetic", "kind_of_order_is_decided_in_this_method": false, "net_moment_μB_per_formula_unit": 7.0, "magnetisation_T": 0.8, "site_moments_μB": {"Am": 6.38}, "with_spin_orbit": {"sizes_of_spin_moments_μB": {"Am": 6.21}, "net_spin_moment_μB_per_formula_unit": 6.87}, "without_it_on_the_same_k_points": {"sizes_of_spin_moments_μB": {"Am": 6.38}, "net_spin_moment_μB_per_formula_unit": 7.0}, "list_of_orders": [{"order": "parallel spins", "energy_meV_per_magnetic_atom": 0}, {"order": "spins opposed in all of the Am–Am pairs at 4.25 Å, all at 4.45 Å, half at 6.09 Å and none of the bridged Am–Am pairs at 6.15 Å", "energy_meV_per_magnetic_atom": 0.1}, {"order": "spins opposed in none of the Am–Am pairs at 4.25 Å, none at 4.45 Å, half at 6.09 Å and none of the bridged Am–Am pairs at 6.15 Å", "energy_meV_per_magnetic_atom": 0.2}, {"order": "spins opposed in all of the Am–Am pairs at 4.25 Å, none at 4.45 Å, half at 6.09 Å and all of the bridged Am–Am pairs at 6.15 Å", "energy_meV_per_magnetic_atom": 0.8}]}, "ground_state": {"method": "r²SCAN", "program": "dft", "energy_above_hull_meV_per_atom": 0}, "notes_on_the_results": {"notes": ["By their coarse meshes of k-points, the list's energies can be several meV off.", "The lowest orders that were compared lie within 1 meV per magnetic atom of each other, so in this method the crystal would order only below about 10 K, if at all, unless other pairs of spins couple more strongly.", "The magnetic order is undecided, since the lowest states are too close to rank with confidence. One of them has opposed spins and no net moment, and the values are for another. The pairs that O bridges at over 140° are Am–O–Am at 6.15 Å (164°).", "This is the lowest state found from eight collinear starts. The list's distances and energies, per Am, are from rougher runs with fewer k-points, on the structure relaxed from parallel spins. With the full k-points, and relaxed only where that promised a gain, the best other state lies 0.1 meV per Am higher. The gap depends on the order: in r²SCAN and on the same k-points, another state, with opposed spins and no net moment, has a gap that is 0.35 eV wider. The list leaves out further states, from +0.3 up."]}}